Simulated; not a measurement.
{"formula": "Zn2Ge3O8", "space_group": "P4_332", "property": "vacancy", "of": {"defect": "Zn vacancy", "charge": 0}, "method": {"name": "r²SCAN supercell, relaxed in a fixed cell", "program": "dft", "known_error": "In 25 pure metals the vacancy's energy was 0.3 eV from the measured one on average and up to 1.1 eV off, and five vacancies other than O's in compounds with a gap were 0.2 to 1.1 eV too low; no alloy or metallic compound was checked, and of magnetic compounds only two oxides, whose O vacancies were 0.3 and 0.9 eV too high."}, "notes": ["It is in a supercell of 104 atoms that repeats every 11.6 Å.", "In the compound the chemical potential of Zn is at most its element's, and wherever it is lower, the vacancy costs less by as much.", "Only the neutral defect was calculated, though in a crystal with a gap a charged one may cost less.", "The remaining notes are on the crystal's structure and ground state.", "The gap in r²SCAN is typically 20 to 30% too narrow, by our tests."], "caution": "Some of these results are doubtful; see the notes after them.", "structure": {"cell": {"a": 8.217}, "sites": [["Zn", "8c", 0.0026, 0.0026, 0.0026], ["Ge", "12d", 0.125, 0.3714, 0.8786], ["O", "8c", 0.3877, 0.3877, 0.3877], ["O", "24e", 0.0986, 0.1394, 0.3959]], "relaxed_in": "r²SCAN", "starting_structure": "a calculated one from the Materials Project"}, "values": {"formation_energy_with_its_atom_put_in_its_element_eV": 7.33, "the_same_with_no_atom_moved_eV": 7.58, "element_as": "hcp Zn (space group P6_3/mmc)", "change_of_net_moment_muB": 2.0}, "ground_state": {"method": "r²SCAN", "program": "dft", "energy_above_hull_meV_per_atom": 5, "magnetic_order": "none"}, "notes_on_the_results": {"notes": ["Relaxing moves the nearest atoms: 4 O by 0.07 Å outwards on average.", "The crystal's gap in r²SCAN is 3.35 eV, and the vacancy leaves 1.0 electrons in it, about 0.4 eV above the valence band, and 2.0 empty states in it, about 0.4 eV above the valence band.", "Many real oxides, nitrides and halides trap a hole on one or two anions beside a cation's vacancy, and a functional without exact exchange tends to spread it. So such a vacancy's empty levels may lie much deeper in the gap, and nothing here shows that it is a shallow acceptor.", "A learned potential (PET-OMat) gave DFT its first guess. It also pushed the atoms around this vacancy to look for other minima, and found two low ones. None of those led DFT to a clearly lower form. Two further starting structures for DFT had a new bond between two of the vacancy's anions. Those gave no clearly lower form. Also relaxed: the same site from a pushed guess, 0.25 eV higher (its largest move is Zn's 1.81 Å, its shortest new contact is O–Zn at 1.97 Å and its highest filled level lies about 0.3 eV above the valence band)."]}, "run_times": {"this_property": ["The learned potential PET-OMat, relaxations of a supercell with a vacancy (103 atoms, 1 defect position): 83 s on 16 vCPUs (AMD EPYC).", "r²SCAN relaxation in a fixed cell, 11 runs (2×2×2 k-mesh): from 28 s (104 atoms, 5 steps) to 4.5 min (103 atoms, spin-polarised, 11 steps) on 16 vCPUs (AMD EPYC), summing to 22 min.", "r²SCAN single point, 21 runs (103 atoms, spin-polarised): from 40 s to 2.0 min (both of those: 2×2×2 k-mesh) on 16 vCPUs (AMD EPYC), summing to 30 min.", "r²SCAN single point, 2 runs (52 atoms): 24 s (16 k-points) and 30 s (32 k-points) on 4 vCPUs (AMD EPYC).", "Together these used 14 vCPU-hours.", "Its runs, timed or not, include those on the perfect crystal, but not any shared ones behind its element's energy."]}}